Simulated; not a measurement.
{"formula": "C6H12BNO6", "space_group": "C222_1", "property": "electric field gradients and quadrupole couplings", "method": {"name": "r²SCAN+rVV10", "program": "dft", "known_error": "In our tests on 74 crystals, 83 quadrupole couplings of various elements lay typically 10% from the measured ones, and within 25% four times in five, though small ones can be far off."}, "notes": ["The gradients are for atoms at rest. Vzz is the tensor's principal value of largest size. A coupling is the size of eQVzz/h, for the isotope's tabulated quadrupole moment Q (Stone, IAEA, INDC(NDS)-0833, 2021). A site's number counts its element's sites in the structure's order.", "Our tests had no ²H, and no ¹⁴N in a molecule. Where water or a CH₃, NH₃ or NH₄ group turns, a measured coupling is an average, and can be far smaller.", "The remaining notes are on the crystal's structure and ground state.", "In a crystal of molecules, the gap in r²SCAN+rVV10 was typically 35 to 45% narrower than by G₀W₀ in our tests."], "caution": "Some of these results are doubtful; see the notes after them.", "structure": {"cell": {"a": 9.463, "b": 11.623, "c": 8.174}, "sites": [["C", "8c", 0.1493, 0.1555, 0.1101], ["C", "8c", 0.1756, 0.2167, 0.9487], ["C", "8c", 0.2216, 0.1326, 0.8171], ["H", "8c", 0.01, 0.43, 0.974], ["H", "8c", 0.072, 0.0864, 0.095], ["H", "8c", 0.1067, 0.2169, 0.1977], ["H", "8c", 0.1306, 0.4801, 0.1023], ["H", "8c", 0.2473, 0.1191, 0.1577], ["H", "8c", 0.2423, 0.2177, 0.4641], ["B", "4b", 0, 0.7992, 0.25], ["O", "8c", 0.0504, 0.2673, 0.8855], ["O", "8c", 0.1225, 0.1227, 0.7061], ["O", "8c", 0.1663, 0.4195, 0.3125], ["N", "4a", 0.5715, 0, 0]], "relaxed_in": "r²SCAN+rVV10", "starting_structure": "a measured one from the Crystallography Open Database"}, "values": {"sites": {"C1": {"Vzz_1e21_V_per_m2": 0.93, "asymmetry": 0.28}, "C2": {"Vzz_1e21_V_per_m2": 3.45, "asymmetry": 0.22}, "C3": {"Vzz_1e21_V_per_m2": 3.97, "asymmetry": 0.79}, "H1": {"Vzz_1e21_V_per_m2": 3.13, "asymmetry": 0.04, "isotope": "2H", "quadrupole_coupling_size_MHz": 0.216, "highest_NQR_line_MHz": 0.164}, "H2": {"Vzz_1e21_V_per_m2": 2.76, "asymmetry": 0.03, "isotope": "2H", "quadrupole_coupling_size_MHz": 0.191, "highest_NQR_line_MHz": 0.145}, "H3": {"Vzz_1e21_V_per_m2": 2.81, "asymmetry": 0.02, "isotope": "2H", "quadrupole_coupling_size_MHz": 0.194, "highest_NQR_line_MHz": 0.146}, "H4": {"Vzz_1e21_V_per_m2": 2.77, "asymmetry": 0.03, "isotope": "2H", "quadrupole_coupling_size_MHz": 0.192, "highest_NQR_line_MHz": 0.145}, "H5": {"Vzz_1e21_V_per_m2": 2.77, "asymmetry": 0.03, "isotope": "2H", "quadrupole_coupling_size_MHz": 0.192, "highest_NQR_line_MHz": 0.145}, "H6": {"Vzz_1e21_V_per_m2": 2.59, "asymmetry": 0.05, "isotope": "2H", "quadrupole_coupling_size_MHz": 0.179, "highest_NQR_line_MHz": 0.137}, "B": {"Vzz_1e21_V_per_m2": -0.98, "asymmetry": 0.33, "Vzz_axis": "at 34° to its shortest bond (to O)", "isotope": "11B", "quadrupole_coupling_size_MHz": 0.966, "highest_NQR_line_MHz": 0.492}, "O1": {"Vzz_1e21_V_per_m2": 15.8, "asymmetry": 0.7, "isotope": "17O", "quadrupole_coupling_size_MHz": 9.76, "highest_NQR_line_MHz": 2.71}, "O2": {"Vzz_1e21_V_per_m2": 10.6, "asymmetry": 0.22, "isotope": "17O", "quadrupole_coupling_size_MHz": 6.57, "highest_NQR_line_MHz": 1.95}, "O3": {"Vzz_1e21_V_per_m2": -13.1, "asymmetry": 0.25, "isotope": "17O", "quadrupole_coupling_size_MHz": 8.14, "highest_NQR_line_MHz": 2.41}, "N": {"Vzz_1e21_V_per_m2": 0.16, "asymmetry": 1.0, "isotope": "14N", "quadrupole_coupling_size_MHz": 0.079, "highest_NQR_line_MHz": 0.079}}}, "ground_state": {"method": "r²SCAN+rVV10", "program": "dft", "energy_above_hull_meV_per_atom": 119, "magnetic_order": "none"}, "notes_on_the_results": {"notes": ["By Löwdin's projections, B's p orbital along the axis of Vzz holds 0.59 electrons, and the two across it 0.57 each on average. These counts move charge from anions to cations, so they compare only between sites with like neighbours, and to about 0.03 electron. In our tests an imbalance of under 0.2 electron followed the gradient poorly.", "Where the asymmetry is near 1, Vzz's sign and axis say little.", "The remaining notes are on the crystal's structure and ground state.", "Its volume ends 6% smaller than in the measured structure from which it began. The calculation leaves out thermal and zero-point expansion."]}, "run_times": {"this_property": ["r²SCAN+rVV10 single point with electric field gradients (52 atoms, 96 k-points): 23 s on 16 vCPUs (Intel Xeon).", "r²SCAN+rVV10 single point (52 atoms, 96 k-points): 43 s on 16 vCPUs (Intel Xeon).", "Together these used 18 vCPU-minutes."]}}